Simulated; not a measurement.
{"material": "Im-3m Ra(111) on P2₁/m MoTe₂(001)", "family": "joints between two conductors", "design": {"substrate": "MoTe2 P2_1/m", "film": "Ra", "fit": 1}, "method": "One abrupt interface between two stoichiometric slabs in vacuum, at 0 K, with the film strained to the substrate. Indices are on the axes of each space group's standard setting. Each crystal was relaxed beforehand in r²SCAN+rVV10 in VASP. The learned potential PET-MAD ranked its faces and endings, and with D3 chose the arrangement, and but for magnetic metals and some other magnets set the film's thinning and inner displacements and each slab's far face, which DFT holds as they are. r²SCAN+rVV10 in our DFT code (PAW, 480 eV, dipole correction) relaxed up to 6 Å on each side of the interface, and the same atoms of each slab alone, for up to three pairs of endings. The values are those of the pair with the highest work of separation less the cost of its two cuts, which is the potential's less what the bare slabs gain in DFT.", "check_against_measurements": {"summary": "The works were compared with published values for 30 pairs. The 6 pairs of solid elements, whose values rest on estimated surface energies, were 0.27 J/m² off (root mean square), but the 24 of a metal on a carbide, nitride or boride, mostly measured as liquid drops and then raised by 28% (the median by which the solid metals' calculated surface energies exceed their liquids' measured surface tensions), were 1.3 J/m² too high on average, and their differences hardly beat predicting none (1.15 against 1.26 J/m²). The work functions of 41 faces, nearly all of elements, were 0.31 eV off, and 0.11 eV too low on average. Works between other compounds, and the distance, are unchecked. About a fifth of the library was added after this comparison: most of its magnets, ordered alloys and semimetals, every crystal of over 24 atoms, and those with Pr, Nd or a noble gas.", "properties": {"work of separation": {"bar": "missed, with an error in a change of 1.18 J/m², against a bar of 0.45 and 1.44 for predicting no change", "least_change_taken_as_resolved": "1.45 J/m²"}, "contact potential": {"bar": "missed, with an error in a change of 0.41 eV, against a bar of 0.30 and 0.82 for predicting no change", "least_change_taken_as_resolved": "0.45 eV"}}}, "warnings": ["Nothing tests how far the two crystals would react in time, or whether this interface could be grown. Other faces, endings or oxygen contents can give very different values."], "caution": "Some of these results are doubtful; see the notes after them.", "substrate": {"formula": "MoTe2", "space_group": "P2_1/m", "lattice_lengths_A": [6.331, 3.497, 14.167], "face": "(001)", "cells_in_the_ending": 1, "outer_planes_before_relaxing": "Te, Te at 0.6 Å, Mo₂ at 2.1 Å", "on_the_relaxed_bare_face": "each element's outermost atom lies at a depth of 0.0 Å for Te and 1.9 Å for Mo", "bare_work_function_eV": 4.77}, "film": {"formula": "Ra", "space_group": "Im-3m", "lattice_lengths_A": [5.197, 5.197, 5.197], "face": "(111)", "cells_in_the_ending": 1, "outer_planes_before_relaxing": "Ra, Ra at 1.5 Å", "note": "The lattice lengths are the unstrained crystal's, and the bare levels the strained film's.", "bare_work_function_eV": 2.28}, "fit": "1 cell of Ra(111) on 2 of MoTe₂(001), with [1-10] along [010], in 44.3 Å² and 32 atoms; the film is strained by −0.5% and −4.8% in the plane and +1.0% along its normal", "values": {"work_of_separation_J_per_m2": 1.06, "shortest_distance_across_A": 3.33, "contact_potential_eV": -2.49}, "standard_errors": {"contact_potential_eV": 0.01}, "definitions": {"work_of_separation_J_per_m2": "The energy to part the interface into two relaxed slabs, with the film still strained.", "shortest_distance_across_A": "The shortest distance between an atom of the substrate and one of the film.", "contact_potential_eV": "The film's work function less the substrate's, on the bare faces that join.", "standard_errors": "Rough allowances for tied endings, a field in a slab, charge in r²SCAN's bands or a semimetal's gap on the k-mesh. They aren't statistical, and leave out the method's own error."}, "search": ["the learned potential PET-MAD, with D3's dispersion, relaxed 32 placings of 2 pairs of endings, and has a work of separation of 1.21 J/m² for this one", "MoTe₂ ends, before relaxing and in one cell of its face, in Te, Te at 0.6 Å, Mo₂ at 2.1 Å"], "other_endings": ["in the same DFT with MoTe₂ ending in another arrangement of the same planes, which ranks 0.00 J/m² behind: contact potential −2.50 eV and work of separation 1.06 J/m², with a bare work function of 4.78 eV for MoTe₂ and Ra–Te nearest across (its joined cell's furthest atom, of Te, moved 0.96 Å)", "another pair of endings ties with the first, in this ranking or in the potential's alone, so its values could have come first"], "bonding": "shortest distance across 3.33 Å (Ra–Te, the film's atom first); contacts within 1.17 times their covalent radii and 0.7 Å of both atoms' shortest: Ra–Te 13.5 per nm² at 3.33–3.90 Å", "structure": {"cell_A": [[-6.995, 0.0, 0.0], [-3.497, -6.331, 0.0], [0.0, 0.0, 38.4]], "symbols": "Te Te Mo Mo Te Te Te Te Mo Mo Te Te Te Te Mo Mo Te Te Te Te Mo Mo Te Te Ra Ra Ra Ra Ra Ra Ra Ra", "substrate_atoms": 24, "positions_from_the_learned_potential_A": [[-6.12, -1.29, 7.52], [-4.37, -4.43, 8.09], [-4.37, -1.95, 9.47], [-6.12, -6.0, 9.67], [-6.12, -3.53, 11.02], [-4.37, -0.33, 11.62], [-4.39, -2.86, 14.6], [-9.65, -6.0, 15.18], [-6.22, -2.22, 16.52], [-4.61, -4.53, 16.67], [-4.36, -0.69, 17.91], [-6.13, -3.78, 18.82], [-2.62, -1.29, 7.52], [-7.87, -4.43, 8.09], [-7.87, -1.95, 9.47], [-9.62, -6.0, 9.67], [-2.62, -3.53, 11.02], [-0.87, -0.33, 11.62], [-7.85, -2.95, 14.49], [-6.08, -6.12, 15.01], [-2.52, -2.27, 16.46], [-7.64, -4.57, 16.64], [-0.92, -0.64, 18.0], [-2.61, -4.06, 18.41], [-9.71, -5.76, 30.88], [-2.72, -1.65, 29.06], [-6.23, -3.88, 27.82], [-9.72, -6.02, 26.2], [-2.71, -1.87, 24.85], [-6.23, -3.93, 23.11], [-9.76, -6.08, 21.26], [-2.76, -1.66, 20.71]], "relaxed_positions_A": [[-6.12, -1.29, 7.52], [-4.37, -4.43, 8.09], [-4.37, -1.95, 9.47], [-6.12, -6.0, 9.67], [-6.12, -3.53, 11.02], [-4.37, -0.33, 11.62], [-4.41, -2.96, 14.69], [-9.63, -6.05, 15.32], [-6.13, -2.27, 16.68], [-4.61, -4.61, 16.8], [-4.35, -0.72, 18.12], [-6.13, -3.86, 18.95], [-2.62, -1.29, 7.52], [-7.87, -4.43, 8.09], [-7.87, -1.95, 9.47], [-9.62, -6.0, 9.67], [-2.62, -3.53, 11.02], [-0.87, -0.33, 11.62], [-7.84, -2.97, 14.69], [-6.12, -6.19, 15.15], [-2.63, -2.34, 16.6], [-7.64, -4.61, 16.79], [-0.91, -0.72, 18.13], [-2.62, -4.14, 18.55], [-9.68, -5.76, 30.98], [-2.69, -1.64, 29.16], [-6.2, -3.87, 27.92], [-9.69, -6.02, 26.3], [-2.7, -1.85, 24.97], [-6.17, -3.99, 23.27], [-9.67, -6.16, 21.45], [-2.67, -1.79, 20.9]], "largest_force_eV_per_A": 0.057}, "notes_on_the_results": {"warnings": ["MoTe₂ has few states at its Fermi level, which its faces, strain or doping can therefore move, and it's calculated without spin–orbit coupling."]}, "run_times": ["structure search with the learned potential PET-MAD and D3 (32 atoms): 95 s on 16 vCPUs (Intel Xeon).", "r²SCAN+rVV10 relaxation of a slab in our DFT code, 3 runs (8 to 32 atoms): 100 to 832 s each on 16 vCPUs (Intel Xeon).", "r²SCAN+rVV10 single point of a slab in our DFT code, 3 runs (8 to 32 atoms): 107 to 1,118 s each on 16 vCPUs (Intel Xeon).", "r²SCAN+rVV10 relaxation of a slab in our DFT code, 2 runs (24 atoms): 84 to 105 s each on 16 vCPUs (Intel Xeon).", "r²SCAN+rVV10 single point of a slab in our DFT code, 2 runs (24 atoms): 119 to 121 s each on 16 vCPUs (Intel Xeon)."]}